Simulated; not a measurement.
{"formula": "Mg3NpN4", "space_group": "I4/mmm", "property": "refractive index and optical absorption", "method": {"name": "r²SCAN by independent particles, moved to HSE06's gap, without excitons, local fields, phonons or spin–orbit coupling", "program": "dft", "known_error": "We have no test on magnets, and in our tests on 54 other crystals with direct gaps over 1.2 eV, it missed the refractive index measured below the gap by 3% on average."}, "notes": ["In a magnet one shift for all transitions is crude, and those within an ion's own shell, which colour many such crystals, are missing. With Np, spin–orbit coupling could lower the edge by anything from almost nothing to about 1.2 eV, and no value from this spectrum is corrected for that. If p, d or f levels of Np form a band edge, spin–orbit coupling mixes them, which can brighten a weak or forbidden transition, though not one that parity forbids, and can shrink the spread between polarisations. r²SCAN misplaces the f levels of Np, so the transitions from or to them are unreliable.", "Spin–orbit coupling, which is left out, splits a partly filled f shell, and may change the gap and this spectrum markedly.", "The onsets share the error of HSE06's gap. We have no test on such magnets, and in our tests on four magnetic dioxides of actinides HSE06 missed the measured gap by 0.3 eV on average.", "The remaining notes are on the crystal's structure and ground state.", "A partly filled 5f shell has several states in r²SCAN, and a calculation can end in one that is up to 0.1 eV per atom above the lowest, with another gap and another ranking of the magnetic orders.", "The ground state's moments on neptunium are the spins alone, without the orbital moments that spin–orbit coupling brings. The real moments on neptunium, and their order, may be quite different, or they may vanish.", "r²SCAN puts the filled 5f levels of neptunium too high and the empty ones too low, so the real gap may be much wider than r²SCAN's.", "With spin–orbit coupling a gap in r²SCAN is usually too narrow, so it needn't be nearer the real one than the gap without.", "r²SCAN can choose the wrong magnetic order, or give one to a crystal that really has none."], "caution": "Some of these results are doubtful; see the notes after them.", "structure": {"cell": {"a": 4.54, "c": 8.716}, "sites": [["Mg", "2a", 0, 0, 0], ["Mg", "4d", 0, 0.5, 0.25], ["Np", "2b", 0, 0, 0.5], ["N", "4c", 0, 0.5, 0], ["N", "4e", 0, 0, 0.2695]], "relaxed_in": "r²SCAN", "starting_structure": "a guess, made by putting other elements into another crystal's structure, and relaxing or resizing it with learned potentials"}, "values": {"refractive_index_at_long_wavelengths": 2.6, "electronic_permittivity": 6.75, "refractive_index_at_589_nm": 2.77, "birefringence_at_long_wavelengths": 0.057, "birefringence_at_589_nm": 0.007, "abbe_number": null, "onset_of_direct_absorption_at_1_per_μm_eV": 3.02, "onset_above_band_gap_eV": 0.63, "onset_of_direct_absorption_at_10_per_μm_eV": 3.22, "direct_absorption_at_589_nm_per_μm": 0, "efficiency_of_an_ideal_solar_cell_0.5_μm_thick_by_direct_absorption_percent": 4.2}, "ground_state": {"method": "r²SCAN", "program": "dft", "energy_above_hull_meV_per_atom": 0, "magnetic_order": "antiferromagnetic"}, "notes_on_the_results": {"notes": ["Every transition is moved up by 1.20 eV, which makes the least direct gap 2.43 eV, as in HSE06. The band gap in HSE06 is 2.39 eV, and without phonons nothing is absorbed between the two.", "The transition across r²SCAN's least direct gap is forbidden or nearly so: its Kane energy 2|p|²/m is under 0.01 eV. The first transition at that point whose mean Kane energy is 1 eV or more lies 1.07 eV higher.", "Direct absorption that is under 1 per μm, but can still matter in a thick piece, begins at the least direct gap of 2.43 eV.", "Some polarisation reaches 1 per μm at 2.95 eV, and at 3.07 eV all of them do, a spread of 0.13 eV. By axis, it is first reached at 2.99 eV across c and 3.07 eV along c.", "Up to 9 eV, the mean ε₂, smoothed by 0.1 eV, has peaks of 5.9 at 3.9 eV, 7.0 at 4.7 eV, 9.0 at 5.8 eV and 7.9 at 7.3 eV.", "The mean index rises by 0.1706 from 656 to 486 nm, for an Abbe number of 10.4, which doesn't count, since the crystal absorbs at or near those wavelengths.", "Sunlight (AM1.5G) offers 7.6 mA/cm² above the band gap of 2.39 eV, of which a film 500 nm thick on a mirror, with no reflection at its front, absorbs 2.2. With only the radiative loss of a perfect absorber with that gap, a film's efficiency would be 4.2%.", "The order of its spins splits polarisations that the given structure makes alike, so the spread of the onsets is unsure, and the birefringence may owe something to that order."]}, "run_times": {"this_property": ["HSE06 single point with band energies, 2 runs (16 atoms, 48 k-points, bands at 3 k-points, spin-polarised): 98 s to 2.2 min each on 16 vCPUs (AMD EPYC).", "PBEsol+U single point, 2 runs (16 atoms, 3×3×3 k-mesh, spin-polarised): 7 to 8 s each on 4 vCPUs (Intel Xeon).", "PBEsol+U search for the lowest filling of the orbitals (16 atoms, 3×3×3 k-mesh, spin-polarised, light settings): 8 s on 4 vCPUs (Intel Xeon).", "r²SCAN single point with independent-particle optics, 2 runs (16 atoms, 216 k-points, spin-polarised): 15 s (1 k-point for the optics, 45 empty bands) and 5.7 min (67 empty bands, k·p interpolation between the k-points) on 16 vCPUs (AMD EPYC).", "Together these used 2.6 vCPU-hours."]}}